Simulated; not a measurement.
{"series": "A molecule breaks one of a surface atom's bonds (the etchant: F₂; the proton's relay: none; the surface: Si(110), with one H on each top Si atom; the site: 1; the atom's end groups: F; the atom's bonds to the solid: 3; the kind of bond: one to the solid)", "what_changes": "the bond", "about": "These values are gathered from the members' own records, and the series may have further members that aren't given here. A pair of members is compared in the methods that have both. The methods disagree on it if two put it in opposite orders, each by more than any stated margin, and it's otherwise too close to tell if one is within that margin. Signs are counted likewise. A percentage is null where the mean size is within the margin. Agreement between methods doesn't show that they're right.", "quantities": [{"quantity": "the reaction energy, in eV", "methods_and_checks": [{"for": ["to *Si (a back bond)"], "about": "Plane-wave PAW DFT on slabs in VASP 6.6.1, with no zero-point terms. A learned potential proposed the structures, r²SCAN+rVV10 converged them, and any other method is a single point on those. Where 17 saddles from the same search were set against experiments, mostly for small molecules on silicon and metals, r²SCAN+rVV10's energy from the gas was off by 0.38 eV on average (70% of their mean size), and too low in 16. Against seven measured activation energies of eliminations from silanes, halodisilanes and germanes in the gas, r²SCAN+rVV10 with zero-point terms was off by 0.18 eV on average (8%), and missed our mark on the changes between like reactions (0.28 eV off, or about 100% of their mean size). On those molecules ωB97M-V (7%) and CCSD(T) (5%) met our marks. The highest step of one atom's removal didn't predict the measured activation energies of eight whole etches of Si and SiO₂, and missed our mark. Three of those, all by halogens or their atoms, had a stage for which no path to a stable product was found, and the other five were off by 0.8 eV on average (about 80%). These checks, and any counts of repeated searches, are from calculations in our DFT code, another code. The quickest 26 of 28 steps that were searched afresh in both codes had the same sort of outcome, though in one a search found only a part of the path. Their r²SCAN+rVV10 barriers and other energies differed by a mean 0.018 eV (under 2%), and by at most 0.05 eV but for two reaction energies (0.13 and 0.28 eV), whose searches probably found different products. The other 2 weren't compared. RPBE has no dispersion term, so can put a state that dispersion binds, as it does a large adsorbed molecule, far too high. The methods' agreement is therefore also counted without it."}, {"for": ["to *SiH (a chain bond)"], "about": "Plane-wave PAW DFT on slabs in VASP 6.6.1, with no zero-point terms. A learned potential proposed the structures, r²SCAN+rVV10 converged them, and any other method is a single point on those. Where 17 saddles from the same search were set against experiments, mostly for small molecules on silicon and metals, r²SCAN+rVV10's energy from the gas was off by 0.38 eV on average (70% of their mean size), and too low in 16. Against seven measured activation energies of eliminations from silanes, halodisilanes and germanes in the gas, r²SCAN+rVV10 with zero-point terms was off by 0.18 eV on average (8%), and missed our mark on the changes between like reactions (0.28 eV off, or about 100% of their mean size). On those molecules ωB97M-V (7%) and CCSD(T) (5%) met our marks. The highest step of one atom's removal didn't predict the measured activation energies of eight whole etches of Si and SiO₂, and missed our mark. Three of those, all by halogens or their atoms, had a stage for which no path to a stable product was found, and the other five were off by 0.8 eV on average (about 80%). These checks, and any counts of repeated searches, are from calculations in our DFT code, another code. The quickest 26 of 28 steps that were searched afresh in both codes had the same sort of outcome, though in one a search found only a part of the path. Their r²SCAN+rVV10 barriers and other energies differed by a mean 0.018 eV (under 2%), and by at most 0.05 eV but for two reaction energies (0.13 and 0.28 eV), whose searches probably found different products. The other 2 weren't compared. RPBE has no dispersion term, so can put a state that dispersion binds, as it does a large adsorbed molecule, far too high. The methods' agreement is therefore also counted without it. A value “on a cluster” is a hybrid's on the slab, corrected to the named method on a cluster that is cut from it, and so isn't independent of that hybrid's."}], "members": [{"member": "to *Si (a back bond)", "note": "Its own record lists a doubt. A search for the etchant's first reaction there has a record of its own. In the surface after the step F86 lies 2.0 Å under Si49, where it may not get directly from the gas.", "r²SCAN+rVV10": -7.6, "HSE06-D3(BJ)": -7.32, "rev-vdW-DF2": -7.2, "RPBE": -6.75}, {"member": "to *SiH (a chain bond)", "note": "Its own record lists a doubt. A search for the etchant's first reaction there has a record of its own.", "r²SCAN+rVV10": -7.07, "CCSD(T) on a cluster": -7.11, "HSE06-D3(BJ)": -6.82, "rev-vdW-DF2": -6.63, "RPBE": -5.89, "ωB97M-V on a cluster": -7.2}], "agreement": {"margin": 0.03, "all methods but RPBE and CCSD(T) on a cluster and ωB97M-V on a cluster": {"on_each_member's_sign": {"agree": 2, "disagree": 0}, "on_each_pair's_order": {"agree": 1, "disagree": 0}}, "all methods": {"on_each_member's_sign": {"agree": 2, "disagree": 0}, "on_each_pair's_order": {"agree": 1, "disagree": 0}}, "HSE06-D3(BJ) against r²SCAN+rVV10": {"on_each_member's_sign": {"agree": 2, "disagree": 0}, "on_each_pair's_order": {"agree": 1, "disagree": 0}, "mean_difference": 0.265, "mean_absolute_difference_as_percent_of_the_mean_size": 3.6, "mean_absolute_difference_in_changes_between_members_as_percent_of_their_mean_size": 5.7}, "rev-vdW-DF2 against r²SCAN+rVV10": {"on_each_member's_sign": {"agree": 2, "disagree": 0}, "on_each_pair's_order": {"agree": 1, "disagree": 0}, "mean_difference": 0.42, "mean_absolute_difference_as_percent_of_the_mean_size": 5.7, "mean_absolute_difference_in_changes_between_members_as_percent_of_their_mean_size": 7.5}, "RPBE against r²SCAN+rVV10": {"on_each_member's_sign": {"agree": 2, "disagree": 0}, "on_each_pair's_order": {"agree": 1, "disagree": 0}, "mean_difference": 1.02, "mean_absolute_difference_as_percent_of_the_mean_size": 13.8, "mean_absolute_difference_in_changes_between_members_as_percent_of_their_mean_size": 62.3}}}]}